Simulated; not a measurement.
{"series": "HfO2 with 4 X on cation sites and 4 N on anion sites, in a cell of 32 formula units, stress-free", "what_changes": "the element X", "about": "These values are gathered from the members' own records, and the series may have further members that aren't given here. A pair of members is compared in the methods that have both. The methods disagree on it if two put it in opposite orders, each by more than any stated margin, and it's otherwise too close to tell if one is within that margin. Signs are counted likewise. A percentage is null where the mean size is within the margin. Agreement between methods doesn't show that they're right.", "quantities": [{"quantity": "the monoclinic (P2₁/c) phase's energy over the polar phase's, in meV per formula unit", "methods_and_checks": ["DFT, from structures that the learned potential PET-MAD proposed. Each semilocal functional has its own relaxations, and any other method is a single point on those of r²SCAN+rVV10. The nearest checks against measurements follow, for r²SCAN+rVV10. The tetragonal phase's energy over the monoclinic's at 0 K, against the heats of that change in hot HfO2 and ZrO2: 28% too high on 2 values (mark 30%); the change is 98% off. This missed our marks. Whether the dopants with which one lab found a high remanent polarisation (Y, La, Sr, Ba, Nd, Sm and Er) favour polar over monoclinic HfO2, at 6.25%, more than those with a low one (Al, Ga, In, Mg, Co and Ni): 42 of 42 pairs go the right way. This met our marks. The order within either group wasn't tested. Which way HfO2's phases move with more Y, Sr, Ba, Mg or Ce, against experiment: 5 of 6 go the right way. This met our marks. The wrong one is Mg's."], "members": [{"member": "Nb", "r²SCAN+rVV10": -55.7, "r²SCAN": -72.4, "PBEsol": -71.4, "LDA": -61.6, "HSE06": -80.3}, {"member": "Ta", "r²SCAN+rVV10": -59.3, "r²SCAN": -76.5, "PBEsol": -75.2, "LDA": -65.2, "HSE06": -84.7}, {"member": "V", "r²SCAN+rVV10": -28.3, "r²SCAN": -38.5, "PBEsol": -46.1, "LDA": -44.1, "HSE06": -42.8}], "agreement": {"margin": 2.0, "all methods": {"on_each_member's_sign": {"agree": 3, "disagree": 0}, "on_each_pair's_order": {"agree": 3, "disagree": 0}}, "r²SCAN against r²SCAN+rVV10": {"on_each_member's_sign": {"agree": 3, "disagree": 0}, "on_each_pair's_order": {"agree": 3, "disagree": 0}, "mean_difference": -14.7, "mean_absolute_difference_as_percent_of_the_mean_size": 30.8, "mean_absolute_difference_in_changes_between_members_as_percent_of_their_mean_size": 22.6}, "PBEsol against r²SCAN+rVV10": {"on_each_member's_sign": {"agree": 3, "disagree": 0}, "on_each_pair's_order": {"agree": 3, "disagree": 0}, "mean_difference": -16.5, "mean_absolute_difference_as_percent_of_the_mean_size": 34.5, "mean_absolute_difference_in_changes_between_members_as_percent_of_their_mean_size": 6.8}, "LDA against r²SCAN+rVV10": {"on_each_member's_sign": {"agree": 3, "disagree": 0}, "on_each_pair's_order": {"agree": 3, "disagree": 0}, "mean_difference": -9.2, "mean_absolute_difference_as_percent_of_the_mean_size": 19.3, "mean_absolute_difference_in_changes_between_members_as_percent_of_their_mean_size": 31.9}, "HSE06 against r²SCAN+rVV10": {"on_each_member's_sign": {"agree": 3, "disagree": 0}, "on_each_pair's_order": {"agree": 3, "disagree": 0}, "mean_difference": -21.5, "mean_absolute_difference_as_percent_of_the_mean_size": 45.0, "mean_absolute_difference_in_changes_between_members_as_percent_of_their_mean_size": 35.2}}}, {"quantity": "the tetragonal (P4₂/nmc) phase's energy over the polar phase's, in meV per formula unit", "methods_and_checks": ["DFT, from structures that the learned potential PET-MAD proposed. Each semilocal functional has its own relaxations, and any other method is a single point on those of r²SCAN+rVV10. The nearest checks against measurements follow, for r²SCAN+rVV10. The tetragonal phase's energy over the monoclinic's at 0 K, against the heats of that change in hot HfO2 and ZrO2: 28% too high on 2 values (mark 30%); the change is 98% off. This missed our marks. Whether the dopants with which one lab found a high remanent polarisation (Y, La, Sr, Ba, Nd, Sm and Er) favour polar over monoclinic HfO2, at 6.25%, more than those with a low one (Al, Ga, In, Mg, Co and Ni): 42 of 42 pairs go the right way. This met our marks. The order within either group wasn't tested. Which way HfO2's phases move with more Y, Sr, Ba, Mg or Ce, against experiment: 5 of 6 go the right way. This met our marks. The wrong one is Mg's."], "members": [{"member": "Nb", "r²SCAN+rVV10": 63.1, "r²SCAN": 59.4, "PBEsol": 62.3, "LDA": 64.7, "HSE06": 54.9}, {"member": "Ta", "note": "Its own record lists a doubt. The cell that is listed as tetragonal is so only on average. It has distorted with the cell's own period, and only 61% of the Hf and Zr that could have eight bonds keep them. An undistorted tetragonal phase would lie higher.", "r²SCAN+rVV10": 63.2, "r²SCAN": 57.2, "PBEsol": 59.2, "LDA": 60.8, "HSE06": 52.7}, {"member": "V", "note": "Its own record lists a doubt. The cell that is listed as tetragonal is so only on average. It has distorted with the cell's own period, and only 43% of the Hf and Zr that could have eight bonds keep them. An undistorted tetragonal phase would lie higher.", "r²SCAN+rVV10": 5.9, "r²SCAN": 9.1, "PBEsol": 5.2, "LDA": 0.6, "HSE06": 10.9}], "agreement": {"margin": 2.0, "all methods": {"on_each_member's_sign": {"agree": 2, "disagree": 0, "too_close_to_tell": 1}, "on_each_pair's_order": {"agree": 2, "disagree": 0, "too_close_to_tell": 1}}, "r²SCAN against r²SCAN+rVV10": {"on_each_member's_sign": {"agree": 3, "disagree": 0}, "on_each_pair's_order": {"agree": 2, "disagree": 0, "too_close_to_tell": 1}, "mean_difference": -2.17, "mean_absolute_difference_as_percent_of_the_mean_size": 9.8, "mean_absolute_difference_in_changes_between_members_as_percent_of_their_mean_size": 16.1}, "PBEsol against r²SCAN+rVV10": {"on_each_member's_sign": {"agree": 3, "disagree": 0}, "on_each_pair's_order": {"agree": 2, "disagree": 0, "too_close_to_tell": 1}, "mean_difference": -1.83, "mean_absolute_difference_as_percent_of_the_mean_size": 4.2, "mean_absolute_difference_in_changes_between_members_as_percent_of_their_mean_size": 5.8}, "LDA against r²SCAN+rVV10": {"on_each_member's_sign": {"agree": 2, "disagree": 0, "too_close_to_tell": 1}, "on_each_pair's_order": {"agree": 2, "disagree": 0, "too_close_to_tell": 1}, "mean_difference": -2.03, "mean_absolute_difference_as_percent_of_the_mean_size": 7.0, "mean_absolute_difference_in_changes_between_members_as_percent_of_their_mean_size": 12.0}, "HSE06 against r²SCAN+rVV10": {"on_each_member's_sign": {"agree": 3, "disagree": 0}, "on_each_pair's_order": {"agree": 2, "disagree": 0, "too_close_to_tell": 1}, "mean_difference": -4.57, "mean_absolute_difference_as_percent_of_the_mean_size": 17.9, "mean_absolute_difference_in_changes_between_members_as_percent_of_their_mean_size": 27.1}}}, {"quantity": "the polar phase's gap, in eV", "methods_and_checks": ["DFT, from structures that the learned potential PET-MAD proposed. Each semilocal functional has its own relaxations, and any other method is a single point on those of r²SCAN+rVV10. The gap counts a defect's level. The nearest checks against measurements follow. The HSE06 gap, against a film of Hf0.5Zr0.5O2: 6% too high on 1 value (mark 10%). This met our marks."], "members": [{"member": "Nb", "r²SCAN+rVV10": 2.99, "r²SCAN": 3.0, "PBEsol": 2.63, "LDA": 2.64, "HSE06": 3.89}, {"member": "Ta", "r²SCAN+rVV10": 3.53, "r²SCAN": 3.55, "PBEsol": 3.12, "LDA": 3.09, "HSE06": 4.47}, {"member": "V", "r²SCAN+rVV10": 2.39, "r²SCAN": 2.42, "PBEsol": 2.1, "LDA": 1.97, "HSE06": 3.66}], "agreement": {"margin": 0.03, "all methods": {"on_each_member's_sign": {"agree": 3, "disagree": 0}, "on_each_pair's_order": {"agree": 3, "disagree": 0}}, "r²SCAN against r²SCAN+rVV10": {"on_each_member's_sign": {"agree": 3, "disagree": 0}, "on_each_pair's_order": {"agree": 3, "disagree": 0}, "mean_difference": 0.02, "mean_absolute_difference_as_percent_of_the_mean_size": 0.7, "mean_absolute_difference_in_changes_between_members_as_percent_of_their_mean_size": 1.8}, "PBEsol against r²SCAN+rVV10": {"on_each_member's_sign": {"agree": 3, "disagree": 0}, "on_each_pair's_order": {"agree": 3, "disagree": 0}, "mean_difference": -0.353, "mean_absolute_difference_as_percent_of_the_mean_size": 11.9, "mean_absolute_difference_in_changes_between_members_as_percent_of_their_mean_size": 10.5}, "LDA against r²SCAN+rVV10": {"on_each_member's_sign": {"agree": 3, "disagree": 0}, "on_each_pair's_order": {"agree": 3, "disagree": 0}, "mean_difference": -0.403, "mean_absolute_difference_as_percent_of_the_mean_size": 13.6, "mean_absolute_difference_in_changes_between_members_as_percent_of_their_mean_size": 7.9}, "HSE06 against r²SCAN+rVV10": {"on_each_member's_sign": {"agree": 3, "disagree": 0}, "on_each_pair's_order": {"agree": 3, "disagree": 0}, "mean_difference": 1.04, "mean_absolute_difference_as_percent_of_the_mean_size": 34.9, "mean_absolute_difference_in_changes_between_members_as_percent_of_their_mean_size": 32.5}}}, {"quantity": "the barrier to uniform reversal by the tetragonal structure, in meV per formula unit", "methods_and_checks": ["DFT, from structures that the learned potential PET-MAD proposed. Each semilocal functional has its own relaxations, and any other method is a single point on those of r²SCAN+rVV10. A barrier is its top over the starting state, so it leaves out the larger climb from any lower structure on the way. Barriers have no measured values. The nearest checks against measurements follow, for r²SCAN+rVV10. The steepest slope of a uniform reversal's energy against its polarisation, on the route where it's least, against the coercive fields along c of (111) HfO2 films with Ce, Y or Zr: 7.7 times as large on 5 values (mark 50%). This missed our marks. Films switch by nuclei and moving walls."], "members": [{"member": "Nb", "r²SCAN+rVV10": 77.0, "r²SCAN": 72.3, "PBEsol": 74.9, "LDA": 79.3, "HSE06": 68.0}, {"member": "Ta", "r²SCAN+rVV10": 82.1, "r²SCAN": 74.4, "PBEsol": 79.4, "LDA": 93.5, "HSE06": 71.7}, {"member": "V", "r²SCAN+rVV10": 83.4, "r²SCAN": 82.5, "PBEsol": 77.0, "LDA": 75.8, "HSE06": 90.5}], "agreement": {"margin": 2.0, "all methods": {"on_each_member's_sign": {"agree": 3, "disagree": 0}, "on_each_pair's_order": {"agree": 1, "disagree": 2}}, "r²SCAN against r²SCAN+rVV10": {"on_each_member's_sign": {"agree": 3, "disagree": 0}, "on_each_pair's_order": {"agree": 2, "disagree": 0, "too_close_to_tell": 1}, "mean_difference": -4.43, "mean_absolute_difference_as_percent_of_the_mean_size": 5.5, "mean_absolute_difference_in_changes_between_members_as_percent_of_their_mean_size": 106.2}, "PBEsol against r²SCAN+rVV10": {"on_each_member's_sign": {"agree": 3, "disagree": 0}, "on_each_pair's_order": {"agree": 2, "disagree": 0, "too_close_to_tell": 1}, "mean_difference": -3.73, "mean_absolute_difference_as_percent_of_the_mean_size": 4.6, "mean_absolute_difference_in_changes_between_members_as_percent_of_their_mean_size": 67.2}, "LDA against r²SCAN+rVV10": {"on_each_member's_sign": {"agree": 3, "disagree": 0}, "on_each_pair's_order": {"agree": 1, "disagree": 1, "too_close_to_tell": 1}, "mean_difference": 2.03, "mean_absolute_difference_as_percent_of_the_mean_size": 8.8, "mean_absolute_difference_in_changes_between_members_as_percent_of_their_mean_size": 296.9}, "HSE06 against r²SCAN+rVV10": {"on_each_member's_sign": {"agree": 3, "disagree": 0}, "on_each_pair's_order": {"agree": 2, "disagree": 0, "too_close_to_tell": 1}, "mean_difference": -4.1, "mean_absolute_difference_as_percent_of_the_mean_size": 10.9, "mean_absolute_difference_in_changes_between_members_as_percent_of_their_mean_size": 273.4}}}, {"quantity": "the barrier to uniform reversal across the cation planes, in meV per formula unit", "methods_and_checks": ["DFT, from structures that the learned potential PET-MAD proposed. Each semilocal functional has its own relaxations, and any other method is a single point on those of r²SCAN+rVV10. A barrier is its top over the starting state, so it leaves out the larger climb from any lower structure on the way. Barriers have no measured values. The nearest checks against measurements follow, for r²SCAN+rVV10. The steepest slope of a uniform reversal's energy against its polarisation, on the route where it's least, against the coercive fields along c of (111) HfO2 films with Ce, Y or Zr: 7.7 times as large on 5 values (mark 50%). This missed our marks. Films switch by nuclei and moving walls."], "members": [{"member": "Nb", "r²SCAN+rVV10": 150.9, "r²SCAN": 160.9, "PBEsol": 151.5, "LDA": 153.1, "HSE06": 174.0}, {"member": "Ta", "r²SCAN+rVV10": 150.8, "r²SCAN": 160.2, "PBEsol": 151.5, "LDA": 152.9, "HSE06": 174.9}, {"member": "V", "note": "No value, as the reversed state distorted past our own limits for counting it as that phase, or changed its variant."}], "agreement": {"margin": 2.0, "all methods": {"on_each_member's_sign": {"agree": 2, "disagree": 0}, "on_each_pair's_order": {"agree": 0, "disagree": 0, "too_close_to_tell": 1}}, "r²SCAN against r²SCAN+rVV10": {"on_each_member's_sign": {"agree": 2, "disagree": 0}, "on_each_pair's_order": {"agree": 0, "disagree": 0, "too_close_to_tell": 1}, "mean_difference": 9.7, "mean_absolute_difference_as_percent_of_the_mean_size": 6.4, "mean_absolute_difference_in_changes_between_members_as_percent_of_their_mean_size": null}, "PBEsol against r²SCAN+rVV10": {"on_each_member's_sign": {"agree": 2, "disagree": 0}, "on_each_pair's_order": {"agree": 0, "disagree": 0, "too_close_to_tell": 1}, "mean_difference": 0.65, "mean_absolute_difference_as_percent_of_the_mean_size": 0.4, "mean_absolute_difference_in_changes_between_members_as_percent_of_their_mean_size": null}, "LDA against r²SCAN+rVV10": {"on_each_member's_sign": {"agree": 2, "disagree": 0}, "on_each_pair's_order": {"agree": 0, "disagree": 0, "too_close_to_tell": 1}, "mean_difference": 2.15, "mean_absolute_difference_as_percent_of_the_mean_size": 1.4, "mean_absolute_difference_in_changes_between_members_as_percent_of_their_mean_size": null}, "HSE06 against r²SCAN+rVV10": {"on_each_member's_sign": {"agree": 2, "disagree": 0}, "on_each_pair's_order": {"agree": 0, "disagree": 0, "too_close_to_tell": 1}, "mean_difference": 23.6, "mean_absolute_difference_as_percent_of_the_mean_size": 15.6, "mean_absolute_difference_in_changes_between_members_as_percent_of_their_mean_size": null}}}, {"quantity": "the barrier on the lowest free path found, in meV per formula unit", "methods_and_checks": ["DFT, from structures that the learned potential PET-MAD proposed. Each semilocal functional has its own relaxations, and any other method is a single point on those of r²SCAN+rVV10. A barrier is its top over the starting state, so it leaves out the larger climb from any lower structure on the way. On a free path the rows of atoms needn't reverse in step, so its barrier depends on the cell's size. The main method is r²SCAN+rVV10. The other methods have only the saddle that is highest in the main one. Barriers have no measured values. The nearest checks against measurements follow, for r²SCAN+rVV10. The steepest slope of a uniform reversal's energy against its polarisation, on the route where it's least, against the coercive fields along c of (111) HfO2 films with Ce, Y or Zr: 7.7 times as large on 5 values (mark 50%). This missed our marks. Films switch by nuclei and moving walls."], "members": [{"member": "Nb", "r²SCAN+rVV10": 59.9, "r²SCAN": 64.2, "PBEsol": 58.4, "LDA": 58.3}, {"member": "Ta", "r²SCAN+rVV10": 60.6, "r²SCAN": 64.5, "PBEsol": 58.7, "LDA": 59.2}, {"member": "V", "note": "Not every route had a reversed state to search towards.", "r²SCAN+rVV10": 60.3, "r²SCAN": 58.0, "PBEsol": 54.2, "LDA": 57.8, "HSE06": 58.3}]}, {"quantity": "the polarisation that reverses by the tetragonal structure, in μC/cm²", "methods_and_checks": ["DFT, from structures that the learned potential PET-MAD proposed. Each semilocal functional has its own relaxations, and any other method is a single point on those of r²SCAN+rVV10. The nearest checks against measurements follow, for r²SCAN+rVV10. The polarisation by the tetragonal route, against spontaneous ones inferred from Y-doped HfO2 films: 12% off on 3 values (mark 20%). This met our marks. That polarisation, against √3 times the remanent one of (111) HfO2 films with Ce, Y or Zr: 2.1 times as large on 5 values (mark 20%); the changes are 46% off; 2 of 2 go the right way. This missed our marks. A remanent value counts only the part of a film that is polar and switches."], "members": [{"member": "Nb", "r²SCAN+rVV10": 54.6, "r²SCAN": 52.5, "PBEsol": 55.3, "LDA": 57.8}, {"member": "Ta", "r²SCAN+rVV10": 54.6, "r²SCAN": 52.6, "PBEsol": 55.2, "LDA": 57.6}, {"member": "V", "r²SCAN+rVV10": 39.2, "r²SCAN": 35.9, "PBEsol": 40.0, "LDA": 44.9}], "agreement": {"margin": 0.3, "all methods": {"on_each_member's_sign": {"agree": 3, "disagree": 0}, "on_each_pair's_order": {"agree": 2, "disagree": 0, "too_close_to_tell": 1}}, "r²SCAN against r²SCAN+rVV10": {"on_each_member's_sign": {"agree": 3, "disagree": 0}, "on_each_pair's_order": {"agree": 2, "disagree": 0, "too_close_to_tell": 1}, "mean_difference": -2.47, "mean_absolute_difference_as_percent_of_the_mean_size": 5.0, "mean_absolute_difference_in_changes_between_members_as_percent_of_their_mean_size": 8.4}, "PBEsol against r²SCAN+rVV10": {"on_each_member's_sign": {"agree": 3, "disagree": 0}, "on_each_pair's_order": {"agree": 2, "disagree": 0, "too_close_to_tell": 1}, "mean_difference": 0.7, "mean_absolute_difference_as_percent_of_the_mean_size": 1.4, "mean_absolute_difference_in_changes_between_members_as_percent_of_their_mean_size": 1.3}, "LDA against r²SCAN+rVV10": {"on_each_member's_sign": {"agree": 3, "disagree": 0}, "on_each_pair's_order": {"agree": 2, "disagree": 0, "too_close_to_tell": 1}, "mean_difference": 3.97, "mean_absolute_difference_as_percent_of_the_mean_size": 8.0, "mean_absolute_difference_in_changes_between_members_as_percent_of_their_mean_size": 17.5}}}, {"quantity": "the polarisation that reverses across the cation planes, in μC/cm²", "methods_and_checks": ["DFT, from structures that the learned potential PET-MAD proposed. Each semilocal functional has its own relaxations, and any other method is a single point on those of r²SCAN+rVV10. The nearest checks against measurements follow, for r²SCAN+rVV10. The polarisation by the tetragonal route, against spontaneous ones inferred from Y-doped HfO2 films: 12% off on 3 values (mark 20%). This met our marks. That polarisation, against √3 times the remanent one of (111) HfO2 films with Ce, Y or Zr: 2.1 times as large on 5 values (mark 20%); the changes are 46% off; 2 of 2 go the right way. This missed our marks. A remanent value counts only the part of a film that is polar and switches."], "members": [{"member": "Nb", "r²SCAN+rVV10": 67.5, "r²SCAN": 68.9, "PBEsol": 67.0, "LDA": 66.7}, {"member": "Ta", "r²SCAN+rVV10": 67.8, "r²SCAN": 69.1, "PBEsol": 67.3, "LDA": 67.0}, {"member": "V", "note": "No value, as the reversed state distorted past our own limits for counting it as that phase, or changed its variant."}], "agreement": {"margin": 0.3, "all methods": {"on_each_member's_sign": {"agree": 2, "disagree": 0}, "on_each_pair's_order": {"agree": 0, "disagree": 0, "too_close_to_tell": 1}}, "r²SCAN against r²SCAN+rVV10": {"on_each_member's_sign": {"agree": 2, "disagree": 0}, "on_each_pair's_order": {"agree": 0, "disagree": 0, "too_close_to_tell": 1}, "mean_difference": 1.35, "mean_absolute_difference_as_percent_of_the_mean_size": 2.0, "mean_absolute_difference_in_changes_between_members_as_percent_of_their_mean_size": null}, "PBEsol against r²SCAN+rVV10": {"on_each_member's_sign": {"agree": 2, "disagree": 0}, "on_each_pair's_order": {"agree": 0, "disagree": 0, "too_close_to_tell": 1}, "mean_difference": -0.5, "mean_absolute_difference_as_percent_of_the_mean_size": 0.7, "mean_absolute_difference_in_changes_between_members_as_percent_of_their_mean_size": null}, "LDA against r²SCAN+rVV10": {"on_each_member's_sign": {"agree": 2, "disagree": 0}, "on_each_pair's_order": {"agree": 0, "disagree": 0, "too_close_to_tell": 1}, "mean_difference": -0.8, "mean_absolute_difference_as_percent_of_the_mean_size": 1.2, "mean_absolute_difference_in_changes_between_members_as_percent_of_their_mean_size": null}}}]}